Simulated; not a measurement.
{"defect": "a vacancy of S", "passivant": "F", "place": "1.5 Å into the monolayer WS₂ from interface 1, monolayer WS₂ under amorphous HfO₂", "stack": "amorphous HfO₂ on monolayer WS₂", "series": ["the passivants of one S vacancy (at S7, a vacancy of S) in a stack of amorphous HfO₂ on monolayer WS₂, by the passivant", "F, at the vacancy that S7 leaves in a stack of amorphous HfO₂ on monolayer MoS₂, and in stacks of the same bonding, by the sheet's metal"], "model": "The clean cell has 198 atoms and is 12.7 × 11.0 Å in the plane. It repeats 6 Å of monolayer WS₂ and 13 Å of amorphous HfO₂, with no vacuum. The periodic stack alternates unstrained monolayer WS₂ with amorphous HfO₂, whose outermost O atoms are 11 Å apart, across van der Waals gaps. One S atom has a weak bond of 2.9 Å to an exposed Hf. The oxide's faces have 2.9 hydroxyl groups per nm². The oxide was melted and quenched alone, between flat walls, on the learned potential NEP89, and then annealed on the learned potential PET-MAD, while a restraint kept the film from polarising along the normal. This one was chosen from 8 that r²SCAN+rVV10 relaxed, by their energies, gaps, built-in fields and odd coordinations. It was made with Mo, of which W then replaced all. r²SCAN+rVV10 aged it by keeping whichever of 294 local disturbances lowered it without ordering the glass further, and relaxed its atoms and its period. It is one model of many possible local structures.", "method": "Plane-wave PAW DFT in our DFT code, with waves that fade out about a cutoff of 510 eV and end at 561, the one k-point (¼, ¼, ¼) and 0.01 eV of Gaussian smearing. The meta-GGA r²SCAN and the screened hybrid HSE06 each relaxed all the atoms, at a fixed lattice. In this stack r²SCAN has rVV10 and HSE06 has D3(BJ), and the others have no dispersion. In the model that corrects for periodic images, the sheet has its bulk crystal's permittivities over one layer's spacing, and a further 0.6 Å of vacuum, with smoothed edges, parts it from the insulator on each side. That width was fitted to the far atoms' potentials in 58 charged states of such stacks with glasses, and in five with h-BN. The learned potential PET-MAD, which knows no charge, relaxed 48 starts of the bare defect and 42 with the passivant, and proposed their forms. Rough neutral single points, and then the relaxed states' orbitals, suggested which charges could be stable with the Fermi level between about -0.3 and 2.3 eV on HSE06's scale below. No charge past ±4 was tried, nor past ±2 in a cell that differs from the clean one only by an O atom or an added H. r²SCAN relaxed the likeliest forms, and any that were built by rule, with the charge +2, +1, 0, −1, −2, −3 or −4 when bare and +1, 0, −1, −2, −3 or −4 with the passivant. In each charge that the bare defect or the passivated one held, it also relaxed any new form among the lowest two that another learned potential found from those forms and 32 or more distortions. For the bare and the passivated defect that search had two rounds, whose starts and forms are counted together, repeats included. The second had more and other distortions, and handed up to twice as many forms to r²SCAN. HSE06 relaxed the lowest of them, and further starts. Each charge's lowest state was then solved again with a free spin and a search for lower electronic states. A charge counts only if it stays at the defect, and its periodic images are removed by this study's own solution of Komsa and Pasquarello's model for layered dielectrics. The single points are only of the charges that HSE06 holds. So small a cell can't show a shallow level. A layer's band edges are calculated apart, in the same functional on a k-mesh, and lined up by the potential at its inner atoms. They are the bulk material's, and lack a thin layer's confinement, though a monolayer's are those of the lone sheet. A crystal's have r²SCAN's shift from spin–orbit coupling, which nothing else has, and a glass's lie in the tails of its bands. No energy has vibrations or temperature.", "known_errors": "Against 10 measured activation energies of H₂'s reaction with dangling bonds and of the H's loss, with zero-point terms, HSE06 was 0.35 eV off on average (16% of their size). That missed our marks, but beat predicting no change between like cases. The others' mean misses were: HISS 0.36 eV (17%), r²SCAN 0.39 eV (18%). At the Si and Ge of a channel, its barriers counted from H₂ in the gas were on average 0.33 eV too low (21%), and its energies to free an H atom 0.48 eV too high (18%). Some of the measured barriers count from H₂ dissolved in the oxide, which could move that first error by 0.1 eV (6%) either way. Those are all in Si, SiGe, SiC or SiO₂, and no other material's, passivant's or step's energy was checked. r²SCAN's anharmonic X–H stretches were on average 2.6% from 12 measured ones, some of them on free surfaces. That failed our check, as it did no better between like cases than predicting no change. Against 10 measured levels of dangling bonds at Si and SiC under SiO₂, HSE06 was 0.58 eV off on average (28% of the gap). That failed our check, as it did no better between like cases than predicting no change. On Si its +1/0 levels were on average 0.31 eV too low (28%), and its 0/−1 levels 0.13 eV too high (12%). On SiC those of a C adatom over a second-layer C, which may not be the measured centre, were 2.01 eV too high (62%). Against 46 measured levels of main-group defects in bulk crystals, placed in the middle of such stacks' channels, HSE06 gave a value for 43, and was 0.13 eV off on average (7% of the gap). That missed our marks, but beat predicting no change between like cases. Against 24 measured levels of transition metals placed likewise, HSE06 was 0.18 eV off on average (13% of the gap). That passed our check. Against 9 measured levels in insulators, which are less surely assigned, HSE06 gave a value for 7, and was 0.54 eV off on average (8% of the insulator's calculated gap), mostly too low. That missed our marks, but beat predicting no change between like cases. Against 36 measured valence offsets at insulators, HSE06 was 0.73 eV off on average (36% of their size), mostly too low. That missed our marks, but beat predicting no change between like cases. HSE06's isotropic hyperfine couplings were a median of 22% from 9 measured ones. That missed our marks, but beat predicting no change between like cases. A 4×4 k-mesh moved r²SCAN's formation energies of seven defects by up to 0.03 eV (about 1%) in a stack on Si that is 12 Å wide, and a Si vacancy's by 0.18 eV (about 5%) in one of 11 Å. The search for forms had one round unless the method says two, and it can miss a lower one, above all in a glass. After one round, a harder search put some charge over 0.1 eV lower in r²SCAN in 18 of 70 random defects, by 0.55 eV on average (19% of those formation energies) and up to 1.3. After two, a third round did so in 8 of 50 others, by 0.47 eV on average (23% of those formation energies) and up to 1.0. A state with fewer than two unpaired electrons had our DFT code's light search for lower electronic states, and its standard one lowered none of 180 such states. In 139 defects, VASP's r²SCAN levels on the same structures differed by 0.02 eV on average (0.8% of the first layer's HSE06 gap). In 73 cases drawn at random, a wider search from another seed found a passivated form over 0.1 eV lower in r²SCAN for 21, by up to 3.44 eV (74% of its binding energy). In 69 cases, VASP's r²SCAN binding energy on the same structures differed by 0.03 eV on average (0.5%).", "notes": ["The lone interstitial: In HSE06's charge −1 it brings the new bonds Hf52–O143, Hf53–F199 and Hf58–O159.", "At a level outside the gap of monolayer WS₂, one of the two charges would in time give its carrier to those bands. It stays at the defect here, since this thin cell's gap is wider or its own atoms hold it.", "With the passivant: In HSE06 these atoms have left their sites in the clean stack, by up to 1.7 Å: in charge −2 and −3, F199. The energies and levels of such a charge include that rearrangement.", "With the passivant: In HSE06's charge −2 and −3 the whole sheet has slid along the film, as only so small a cell allows. That is in its energy.", "With the passivant: In charge −2 it lies 0.1 Å into the monolayer WS₂ from interface 1, monolayer WS₂ under amorphous HfO₂.", "With the passivant: In charge −3 it lies 0.0 Å into the monolayer WS₂ from interface 1, monolayer WS₂ under amorphous HfO₂."], "conventions": "Edges, levels and orbitals count from each functional's own valence edge of monolayer WS₂, where that layer comes nearest to the bare defect, though a lone interstitial inside that layer counts from the edge at its own place. A built-in field makes that edge vary with depth, which moves any energy that changes the charge. A binding energy is what it takes to remove the passivant, and a reaction energy is negative where passivation gives energy off. An energy at an edge or at mid-gap has the Fermi level there in monolayer WS₂, and each defect in its lowest held charge. Atoms keep their numbers in the clean stack, added ones follow those, and z runs across the layers. Each near atom is at its periodic image nearest the defect, so a bond may cross the cell's edge. An IAO charge is an atom's charge in our DFT code's intrinsic atomic orbitals.", "band_edges_eV": {"HSE06": {"monolayer WS₂": {"valence": 0.0, "conduction": 2.07}, "amorphous HfO₂": {"valence": -1.26, "conduction": 4.3}}, "HISS": {"monolayer WS₂": {"valence": 0.0, "conduction": 2.15}, "amorphous HfO₂": {"valence": -1.71, "conduction": 4.65}}, "TASK": {"monolayer WS₂": {"valence": 0.0, "conduction": 1.78}, "amorphous HfO₂": {"valence": -0.72, "conduction": 4.6}}, "r²SCAN": {"monolayer WS₂": {"valence": 0.0, "conduction": 1.71}, "amorphous HfO₂": {"valence": -0.78, "conduction": 3.64}}}, "binding_energy_eV": {"against a free F atom": {"with both in charge 0": {"HSE06": 4.02, "HISS": 4.04, "r²SCAN": 4.27}, "with both in charge −1": {"HSE06": 3.75, "HISS": 3.58, "r²SCAN": 4.05}, "with both in charge −2": {"HSE06": 4.14, "HISS": 4.0, "r²SCAN": 4.44}, "at the valence edge": {"HSE06": 5.19, "HISS": 5.18, "r²SCAN": 5.33}, "at mid-gap": {"HSE06": 4.16, "HISS": 4.11, "r²SCAN": 4.48}, "at the conduction edge": {"HSE06": 4.05, "HISS": 3.9, "r²SCAN": 4.23}}, "against interstitial F, as found at one place 0.9 Å into the amorphous HfO₂": {"at the valence edge, where HSE06 gives that the charge −1": {"HSE06": 2.06, "r²SCAN": 1.68}, "at mid-gap, where HSE06 gives that the charge −1": {"HSE06": -0.01, "r²SCAN": -0.03}, "at the conduction edge, where HSE06 gives that the charge −1": {"HSE06": -1.15, "r²SCAN": -1.13}}}, "reaction_energy_at_mid-gap_eV": {"exchanging atoms with F₂ molecules": {"HSE06": -3.38, "HISS": -3.46, "r²SCAN": -3.62}, "from HF, giving off 1/2 H₂": {"HSE06": -0.48, "HISS": -0.42, "r²SCAN": -0.8}}, "effect on the gap of monolayer WS₂": {"bare, it has a deep level in the gap; with the passivant, it has a deep level in the gap": ["HSE06", "HISS", "TASK", "r²SCAN"]}, "lowest_held_charges_as_the_Fermi_level_rises_through_that_gap": {"bare": {"HSE06": ["0", "−1"], "HISS": ["0", "−1"], "TASK": ["0", "−1"], "r²SCAN": ["0", "−1"]}, "passivated": {"HSE06": ["+1", "0", "−2"], "HISS": ["+1", "0", "−2"], "TASK": ["+1", "0"], "r²SCAN": ["+1", "0", "−2"]}}, "charge_transition_levels_eV": {"bare": {"0/−1": {"HSE06": 1.53, "HISS": 1.48, "TASK": 1.54, "r²SCAN": 1.34}, "−1/−2": {"HSE06": 2.16, "HISS": 2.26, "TASK": 2.14, "r²SCAN": 1.92}}, "passivated": {"+1/0": {"HSE06": 1.17, "HISS": 1.14, "TASK": 1.26, "r²SCAN": 1.06}, "0/−1, which are never the lowest together in HSE06": {"HSE06": 1.8, "HISS": 1.94, "TASK": 1.89, "r²SCAN": 1.56}, "0/−2": {"HSE06": 1.78, "HISS": 1.89, "TASK": 1.83, "r²SCAN": 1.55}, "−1/−2, which are never the lowest together in HSE06": {"HSE06": 1.77, "HISS": 1.84, "TASK": 1.76, "r²SCAN": 1.53}, "−2/−3": {"HSE06": 2.15, "HISS": 2.27, "TASK": 2.09, "r²SCAN": 1.89}}}, "agreement_of_the_functionals": {"spread_of_the_binding_energy_at_mid-gap": "0.37 eV, or 9% of HSE06's binding energy", "all_give_the_reaction_with_the_elements_one_sign": true}, "bare_at_mid-gap_in_HSE06": [{"charge": "0", "net_spin_moment_mu_B": 0, "atoms": [{"atom": "W20", "bonds_angstrom": {"S8": 2.369, "S11": 2.381, "S22": 2.386, "S21": 2.392, "S10": 2.395}, "iao_charge": 0.4, "iao_charge_in_the_clean_stack": 0.43}, {"atom": "W6", "bonds_angstrom": {"S8": 2.37, "S3": 2.384, "S28": 2.387, "S2": 2.391, "S27": 2.397}, "iao_charge": 0.4, "iao_charge_in_the_clean_stack": 0.43}, {"atom": "W17", "bonds_angstrom": {"S8": 2.373, "S40": 2.379, "S19": 2.392, "S18": 2.394, "S39": 2.404}, "iao_charge": 0.38, "iao_charge_in_the_clean_stack": 0.42}], "distances_across_the_defect_angstrom": {"W20–W17": 3.04, "W6–W17": 3.04, "W20–W6": 3.05}, "largest_move_of_a_host_atom_angstrom": {"within 5 Å": 0.15, "beyond": 0.09}, "localised_orbitals": [{"eV": 1.75, "spin": "both", "filling": 0.0, "share_on_the_near_atoms": 0.71, "largest_shares": {"W17": 0.21, "W20": 0.17, "W6": 0.16}}, {"eV": 1.78, "spin": "both", "filling": 0.0, "share_on_the_near_atoms": 0.73, "largest_shares": {"W6": 0.2, "W20": 0.19, "W17": 0.15}}], "included_correction_for_periodic_images_eV": 0.0}], "passivated_in_HSE06": [{"charge": "+1", "net_spin_moment_mu_B": 0, "atoms": [{"atom": "F199", "bonds_angstrom": {"W17": 2.201, "W20": 2.21, "W6": 2.212}, "bond_angles_degrees": [91.7, 91.7, 91.9], "iao_charge": -0.47}], "new_bonds_angstrom": {"W6–F199": 2.21, "W17–F199": 2.2, "W20–F199": 2.21}, "largest_move_of_a_host_atom_angstrom": {"within 5 Å": 0.08, "beyond": 0.16}, "localised_orbitals": [{"eV": 1.68, "spin": "both", "filling": 0.0, "share_on_the_near_atoms": 0.61, "largest_shares": {"W17": 0.17, "W20": 0.14, "W6": 0.11, "F199": 0.04}}], "included_correction_for_periodic_images_eV": 0.05, "near_atoms_angstrom": {"F199": [0.27, -0.14, -0.14], "W6": [-1.32, -1.06, -1.37], "W20": [0.27, 1.69, -1.38], "W17": [1.85, -1.05, -1.38], "S10": [-1.28, 2.58, 0.21], "S2": [-2.88, -0.16, 0.2], "S8": [0.26, -0.14, -2.91], "S27": [-1.31, -2.86, 0.2], "S21": [1.84, 2.59, 0.19], "O160": [-1.7, 0.53, 2.78], "S39": [1.85, -2.86, 0.21], "S18": [3.4, -0.14, 0.2], "W9": [-2.88, 1.67, -1.34], "O124": [0.99, -0.39, 3.83], "W38": [0.27, -3.77, -1.34], "W32": [3.42, 1.68, -1.37], "S11": [-1.3, 2.61, -2.9]}}, {"charge": "0", "net_spin_moment_mu_B": 1, "atoms": [{"atom": "F199", "bonds_angstrom": {"W6": 2.13, "W20": 2.133}, "bond_angles_degrees": [94.3], "iao_charge": -0.49}, {"atom": "W17", "bonds_angstrom": {"S40": 2.358, "S19": 2.37, "S8": 2.37, "S18": 2.387, "S39": 2.4}, "iao_charge": 0.43, "iao_charge_in_the_clean_stack": 0.42}], "new_bonds_angstrom": {"W6–F199": 2.13, "W20–F199": 2.13}, "largest_move_of_a_host_atom_angstrom": {"within 5 Å": 0.21, "beyond": 0.1}, "hirshfeld_spins": {"W17": 0.69}, "hyperfine_couplings_MHz": [{"atom": "F199", "isotope": "F-19", "isotropic": 513.4, "principal_values": [409.7, 411.8, 718.8]}, {"atom": "W17", "isotope": "W-183", "isotropic": 13.2, "principal_values": [-24.6, 6.0, 58.1]}, {"atom": "S40", "isotope": "S-33", "isotropic": 0.8, "principal_values": [-3.9, 0.2, 6.0]}, {"atom": "W20", "isotope": "W-183", "isotropic": -1.8, "principal_values": [-5.9, -0.9, 1.4]}], "localised_orbitals": [{"eV": 0.49, "spin": "up", "filling": 1.0, "share_on_the_near_atoms": 0.77, "largest_shares": {"W17": 0.43, "F199": 0.09}}, {"eV": 2.11, "spin": "down", "filling": 0.0, "share_on_the_near_atoms": 0.66, "largest_shares": {"W17": 0.23, "W6": 0.09, "W20": 0.09, "F199": 0.07}}], "included_correction_for_periodic_images_eV": 0.0}, {"charge": "−1", "net_spin_moment_mu_B": 0, "atoms": [{"atom": "F199", "bonds_angstrom": {"W6": 2.131, "W20": 2.153}, "bond_angles_degrees": [90.3], "iao_charge": -0.52}], "new_bonds_angstrom": {"W6–F199": 2.13, "W20–F199": 2.15}, "largest_move_of_a_host_atom_angstrom": {"within 5 Å": 0.26, "beyond": 0.22}, "localised_orbitals": [{"eV": 1.4, "spin": "both", "filling": 1.0, "share_on_the_near_atoms": 0.73, "largest_shares": {"W17": 0.38, "F199": 0.08}}], "included_correction_for_periodic_images_eV": 0.01}, {"charge": "−2", "net_spin_moment_mu_B": 1, "atoms": [{"atom": "F199", "bonds_angstrom": {"Hf69": 1.944}, "iao_charge": -0.54}, {"atom": "W20", "bonds_angstrom": {"S11": 2.369, "S8": 2.374, "S10": 2.385, "S22": 2.399, "S21": 2.403}, "iao_charge": 0.35, "iao_charge_in_the_clean_stack": 0.43}, {"atom": "W17", "bonds_angstrom": {"S40": 2.356, "S8": 2.381, "S39": 2.391, "S19": 2.414, "S18": 2.416, "W6": 2.993}, "iao_charge": 0.35, "iao_charge_in_the_clean_stack": 0.42}], "new_bonds_angstrom": {"Hf69–F199": 1.94, "Hf77–O160": 2.37}, "largest_move_of_a_host_atom_angstrom": {"within 5 Å": 0.81, "beyond": 0.74}, "hirshfeld_spins": {"W20": 0.46, "W17": 0.42}, "hyperfine_couplings_MHz": [{"atom": "W6", "isotope": "W-183", "isotropic": -64.2, "principal_values": [-76.2, -60.5, -55.8]}, {"atom": "W20", "isotope": "W-183", "isotropic": -11.7, "principal_values": [-42.6, -2.8, 10.1]}, {"atom": "W17", "isotope": "W-183", "isotropic": -14.1, "principal_values": [-42.6, -3.9, 4.3]}, {"atom": "F199", "isotope": "F-19", "isotropic": -17.8, "principal_values": [-26.0, -15.8, -11.6]}], "included_correction_for_periodic_images_eV": 0.14}, {"charge": "−3", "net_spin_moment_mu_B": 0, "atoms": [{"atom": "F199", "bonds_angstrom": {"Hf69": 1.925}, "iao_charge": -0.52}], "new_bonds_angstrom": {"Hf69–F199": 1.93, "Hf77–O160": 2.34}, "largest_move_of_a_host_atom_angstrom": {"within 5 Å": 1.0, "beyond": 0.85}, "included_correction_for_periodic_images_eV": 0.2}], "higher_forms_with_the_passivant": {"charge 0": {"r²SCAN": [{"eV_higher": 0.04, "net_spin_moment_mu_B": 1, "new_bonds_angstrom": {"W17–F199": 2.14, "W20–F199": 2.14}}]}, "charge −1": {"HSE06": [{"eV_higher": 0.16, "net_spin_moment_mu_B": 0, "new_bonds_angstrom": {"Hf69–F199": 1.96, "Hf77–O160": 2.39}, "broken_bonds_angstrom": {"Hf49–O189": 2.91}}], "r²SCAN": [{"eV_higher": 0.04, "net_spin_moment_mu_B": 0, "new_bonds_angstrom": {"W17–F199": 2.2, "W20–F199": 2.17}}, {"eV_higher": 0.11, "net_spin_moment_mu_B": 0, "new_bonds_angstrom": {"Hf69–F199": 1.97, "Hf77–O160": 2.4}}]}, "charge −2": {"r²SCAN": [{"eV_higher": 0.51, "net_spin_moment_mu_B": 1, "new_bonds_angstrom": {"W6–F199": 2.21, "W17–F199": 2.2}}, {"eV_higher": 0.56, "net_spin_moment_mu_B": 1, "new_bonds_angstrom": {"W6–F199": 2.1}}, {"eV_higher": 0.62, "net_spin_moment_mu_B": 1, "new_bonds_angstrom": {"W20–F199": 2.07}}]}, "charge −3": {"r²SCAN": [{"eV_higher": 0.79, "net_spin_moment_mu_B": 0, "new_bonds_angstrom": {"W6–F199": 2.2, "W17–F199": 2.17}}, {"eV_higher": 0.83, "net_spin_moment_mu_B": 0, "new_bonds_angstrom": {"W17–F199": 2.17, "W20–F199": 2.2}}]}}, "charges_tried_and_not_held_with_the_passivant": {"r²SCAN": {"−4": "an electron lay in the stack's own empty states, wholly or in part"}}, "run_times": ["r²SCAN relaxation in our DFT code, 15 runs (197 to 198 atoms): 143 to 522 s each on 16 vCPUs (AMD EPYC).", "search of the defect's forms with the learned potential PET-MAD, 6 runs (197 to 199 atoms): 118 to 399 s each on 16 vCPUs (AMD EPYC, Intel Xeon).", "r²SCAN single point with a search for lower states in our DFT code, 5 runs (197 to 198 atoms): 217 to 1,332 s each on 16 vCPUs (AMD EPYC, Intel Xeon).", "r²SCAN rough single points on the proposed forms in our DFT code, 13 runs (197 to 199 atoms): 34 to 204 s each on 16 vCPUs (AMD EPYC, Intel Xeon, Intel Xeon 6975P-C, Intel Xeon Platinum 8488C).", "relaxations with a learned potential, and not DFT, 20 runs (197 to 199 atoms): 3 to 13 s each on one shared H100.", "HSE06 relaxation in our DFT code (198 atoms): 1,190 s on 16 vCPUs (AMD EPYC).", "HSE06 single point with a search for lower states in our DFT code, 3 runs (197 to 198 atoms): 57 to 67 s each on one H200.", "HSE06 relaxation in our DFT code, 4 runs (197 atoms): 23 to 72 s each on one H200.", "HSE06 relaxation in our DFT code, 8 runs (197 to 199 atoms): 28 to 54 s each on one H100.", "HSE06 single point with a search for lower states in our DFT code, 7 runs (197 to 199 atoms): 56 to 140 s each on one H100.", "HISS single point with a search for lower states in our DFT code, 2 runs (197 atoms): 81 to 99 s each on one H200.", "HISS single point with a search for lower states in our DFT code, 7 runs (197 to 198 atoms): 75 to 169 s each on one H100.", "TASK single point with a search for lower states in our DFT code, 2 runs (197 atoms): 26 to 27 s each on one H200.", "TASK single point with a search for lower states in our DFT code (198 atoms): 602 s on 16 vCPUs (AMD EPYC).", "TASK single point with a search for lower states in our DFT code, 6 runs (197 to 198 atoms): 19 to 31 s each on one H100.", "r²SCAN relaxation in our DFT code, 56 runs (198 to 199 atoms): 14 to 81 s each on one H100.", "r²SCAN single point with a search for lower states in our DFT code, 6 runs (198 to 199 atoms): 17 to 29 s each on one H100."]}